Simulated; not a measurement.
{"formula": "C12H9Cl5FeN3P3", "space_group": "P2_1/m", "property": "refractive index and optical absorption", "method": {"name": "r²SCAN+rVV10 by independent particles, moved to HSE06's gap, without excitons, local fields, phonons or spin–orbit coupling", "program": "dft"}, "notes": ["The onsets rest on HSE06's gap, which is too narrow in such crystals, and leave out excitons, which lower a real edge and so take back much of that error, or reverse it. In our two tests, that gap lay 0.3 and 0.4 eV above the measured edge of absorption.", "Coordinates of k are in the reciprocal axes of the conventional cell.", "The remaining notes are on the crystal's structure and ground state.", "In a crystal of molecules, the gap in r²SCAN+rVV10 was typically 35 to 45% narrower than by G₀W₀ in our tests."], "caution": "Some of these results are doubtful; see the notes after them.", "structure": {"cell": {"a": 8.073, "b": 8.975, "c": 13.247, "beta": 106.02}, "sites": [["Fe", "2e", 0.1476, 0.25, 0.4278], ["C", "2e", 0.3137, 0.25, 0.5762], ["C", "2e", 0.8125, 0.25, 0.6101], ["C", "2e", 0.855, 0.25, 0.5286], ["C", "2e", 0.9003, 0.25, 0.4343], ["C", "4f", 0.0112, 0.6706, 0.709], ["C", "4f", 0.0627, 0.6199, 0.6205], ["C", "4f", 0.3395, 0.1215, 0.5191], ["C", "4f", 0.3819, 0.1706, 0.4268], ["P", "2e", 0.8132, 0.25, 0.7388], ["P", "4f", 0.3764, 0.5967, 0.15], ["N", "2e", 0.5563, 0.25, 0.8833], ["N", "4f", 0.2638, 0.5987, 0.2305], ["H", "2e", 0.2746, 0.25, 0.648], ["H", "4f", 0.0295, 0.1, 0.2363], ["H", "4f", 0.0736, 0.5056, 0.5977], ["H", "4f", 0.3266, 0.0069, 0.5402], ["H", "4f", 0.4008, 0.0993, 0.3655], ["Cl", "2e", 0.0733, 0.25, 0.8138], ["Cl", "4f", 0.2491, 0.0149, 0.02], ["Cl", "4f", 0.4202, 0.5365, 0.792]], "relaxed_in": "r²SCAN+rVV10", "starting_structure": "a measured one from the Crystallography Open Database"}, "values": {"refractive_index_at_long_wavelengths": 1.79, "electronic_permittivity": 3.21, "refractive_index_at_589_nm": 1.83, "refractive_index_at_589_nm_by_polarisation": {"along b": 1.72, "at 51° from c": 1.84, "at 35° from a": 1.92}, "birefringence_at_long_wavelengths": 0.159, "birefringence_at_589_nm": 0.198, "abbe_number": 26, "onset_of_direct_absorption_at_1_per_μm_eV": 3.73, "onset_above_band_gap_eV": 0.04, "onset_of_direct_absorption_at_10_per_μm_eV": 3.78, "direct_absorption_at_589_nm_per_μm": 0, "efficiency_of_an_ideal_solar_cell_0.5_μm_thick_by_direct_absorption_percent": 0.5}, "ground_state": {"method": "r²SCAN+rVV10", "program": "dft", "energy_above_hull_meV_per_atom": 311, "magnetic_order": "none"}, "notes_on_the_results": {"notes": ["The shift to HSE06's gap, of 1.32 eV, is probably set by d or f levels. It would then be false for the other transitions, and this spectrum far from the real one.", "Every transition is moved up by 1.32 eV, which makes the least direct gap 3.69 eV, as in HSE06. That is also its band gap.", "The transition across r²SCAN+rVV10's least direct gap, at the zone-boundary point k = (0, 0, 0.5), is forbidden or nearly so: its Kane energy 2|p|²/m is under 0.01 eV. The first transition at that point whose mean Kane energy is 1 eV or more lies 1.55 eV higher. But absorption is strong just above that gap, so the transition across the least direct gap doesn't describe the edge.", "Some polarisation reaches 1 per μm at 3.72 eV, and each has done so by 4.16 eV. But they don't all reach it at once until 5.48 eV.", "Up to 11 eV, the mean ε₂, smoothed by 0.1 eV, has 6 peaks, of which the lowest in energy and the most prominent are 1.1 at 3.9 eV, 3.0 at 5.3 eV, 3.3 at 6.5 eV and 3.0 at 8.1 eV.", "If this gap lies between the filled and the empty d levels of Fe, HSE06 may overstate it, since in pyrite it sets such levels over 1 eV farther apart than GW does (Zhang and Jiang, 2021, Front. Chem. 9, 747972). The onsets would then be too high, and the index too low."], "on_the_method": {"known_error": "In our test on pyrite, in which so large a shift was set by d levels, this method put the edge of absorption over 1 eV too high."}}, "run_times": {"this_property": ["HSE06 single point with band energies (66 atoms, 6 k-points, bands at 6 k-points): 66 s on 32 vCPUs (Intel Xeon).", "r²SCAN+rVV10 single point with independent-particle optics (66 atoms, 24 k-points, 344 bands, k·p interpolation between the k-points): 72 s on 16 vCPUs (Intel Xeon).", "r²SCAN+rVV10 single point with independent-particle optics (66 atoms, 24 k-points, 1 k-point for the optics, 103 empty bands): 81 s on 16 vCPUs (Intel Xeon).", "Together these used 76 vCPU-minutes."]}}